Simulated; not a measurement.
{"formula": "CaMgNiH4", "space_group": "P2_13", "property": "lattice thermal conductivity", "of": {"temperature_K": 600}, "method": {"name": "the phonons' Boltzmann equation with three-phonon, four-phonon and isotope scattering, and wave-like tunnelling between branches, on forces from r²SCAN", "program": "The DFT code, phono3py 4.13 and FourPhonon 1.3, with our own scripts for the force constants", "known_error": "In our tests near 300 K, some in PBEsol, crystals that were too anharmonic for this method or had imaginary modes came out at 0.3 to 4 times the measured value."}, "notes": ["The crystal is taken as perfectly ordered, and any mixing of its elements on one kind of site, as in a solid solution, would usually lower the conductivity, and greatly if their masses differ widely.", "Wavevectors q are in the reciprocal axes of the conventional cell.", "The remaining notes are on the crystal's structure and ground state.", "The gap in r²SCAN is typically 20 to 30% too narrow, by our tests."], "caution": "Some of these results are doubtful; see the notes after them.", "structure": {"cell": {"a": 6.697}, "sites": [["Ca", "4a", 0.3212, 0.3212, 0.3212], ["Mg", "4a", 0.6643, 0.6643, 0.6643], ["Ni", "4a", 0.0461, 0.0461, 0.0461], ["H", "4a", 0.9103, 0.9103, 0.9103], ["H", "12b", 0.0483, 0.561, 0.2407]], "relaxed_in": "r²SCAN", "starting_structure": "a calculated one from the Materials Project"}, "values": {"conductivity_W_per_m_K": null}, "ground_state": {"method": "r²SCAN", "program": "dft", "energy_above_hull_meV_per_atom": 0, "magnetic_order": "none"}, "notes_on_the_results": {"notes": ["The conductivity isn't settled, since in displacements as large as thermal motion's at 600 K the cubic forces are 35.9% of the harmonic ones, and we trust force constants of the lattice at rest only up to 30%. The fitted force constants give no imaginary phonon.", "The calculation gives its phonons a mean width of 24.3% of their frequencies, counting none as over 100%, which is too wide for the method, whose limit is 8%. That width may be the method's error, since the crystal has stiff bonds, with phonons up to 1668 cm⁻¹, and where such bonds swing, as in a molecular ion, this method can overstate four-phonon scattering. Without four-phonon scattering, whose calculated rates are unsure once they are so high, the mean width would be 6.0%. The solution itself came to 0.96 W/(m K), as a mean over directions. That and the figures below may be far off, and count as no values. In our tests, crystals that were too anharmonic mostly came out at 0.4 to 0.9 times their measured conductivities, but CuI at 4 times. The force constants were fitted to the forces in 50 randomly displaced supercells, with Born charges found by perturbation theory with r²SCAN.", "The heat capacity is 3.04 MJ/(m³ K). In displacements as large as classical thermal motion's, the cubic forces are 36% of the harmonic ones. The strongest bonds set that figure, which says little of a loosely held atom. Over all the modes, most of which carry little heat, the phonons' widths are on average 24.3% of their frequencies, and would be 6.0% without four-phonon scattering. Four-phonon collisions make 31% of the scattering of those that carry the heat.", "Half of the heat is carried by phonons below 55 cm⁻¹, and nine tenths below 172, in a spectrum that reaches 1668 and whose widest gap runs from 881 to 1555. Half is carried by free paths of over 4.0 nm, in modes that hold 0.70% of the heat capacity. Half is carried by phonons that are faster than 2.4 km/s, and half by those that live longer than 1.8 ps. These medians follow whichever modes still carry the heat, so more scattering can raise them.", "By frequency, 18% of the heat is carried below 40 cm⁻¹, and from there, in steps of 20 cm⁻¹, the shares are 35, 6, 5, 7, 10, 5, 5 and 4%, with 4% above 200. By branch, counted from the lowest at each wavevector, the first 6 carry 18, 38, 2, 2, 4 and 2%, and the other 78 together 34%.", "These are the 8 modes with the largest shares of the heat on this mesh of 125 wavevectors, each with its number of equivalent wavevectors, its frequency, speed and lifetime, and their joint share: branch 2 at q = (1/5, 1/5, 0), ×12, 46 cm⁻¹, 3.1 km/s, 5.1 ps, 20.4%; branch 2 at q = (1/5, 0, 0), ×6, 33 cm⁻¹, 3.1 km/s, 5.1 ps, 12.0%; branch 1 at q = (1/5, 0, 0), ×6, 32 cm⁻¹, 2.8 km/s, 2.9 ps, 5.5%; branch 1 at q = (1/5, 1/5, 0), ×12, 44 cm⁻¹, 2.5 km/s, 2.0 ps, 5.5%; branch 1 at q = (1/5, 1/5, 1/5), ×8, 53 cm⁻¹, 2.6 km/s, 2.4 ps, 3.9%; branch 2 at q = (1/5, 1/5, 1/5), ×8, 56 cm⁻¹, 2.6 km/s, 1.6 ps, 2.8%; branch 9 at q = (2/5, 1/5, 0), ×12, 127 cm⁻¹, 2.2 km/s, 1.4 ps, 2.2%; branch 5 at q = (2/5, 1/5, 1/5), ×24, 86 cm⁻¹, 1.6 km/s, 1.2 ps, 1.8%. The modes nearest Γ also stand for the longer waves that the mesh misses, so their shares, and those of the lowest frequencies, depend on the mesh. The four-phonon rates are sampled at random, so the lifetime and share of a mode that is scattered mostly that way can be far off.", "It would be 37% higher without four-phonon scattering, 1% higher with one isotope of each element, and the same by relaxation times, which treat every collision as resisting the flow. Tunnelling between modes gives 48% of it, or 0.46 W/(m K), which is left out of the shares of the heat above. Our own correction for the longest sound waves, which phono3py's mesh samples poorly, gives 9% of the conductivity. In grains of 100 nm, whose walls scatter every phonon, it is 0.92 W/(m K), or 96% as much. That includes 0.46 W/(m K) of tunnelling, which was calculated again with the walls' scattering added to the modes' widths. Of the heat in those grains, tunnelling aside, half is carried below 60 cm⁻¹ and nine tenths below 175, and the lowest three branches carry 55%. Tunnelling isn't calculated again for the mean values without four-phonon scattering and with one isotope of each element, but is held at 0.46 W/(m K).", "By the fitted force constants, the lowest optical mode at Γ is 51 cm⁻¹, with 81% of its kinetic energy on Ca and 17% on Mg; and the lowest mode of the waves that double the cell, at X, is 59 cm⁻¹, with 75% of its kinetic energy on Ca and 15% on Mg. A mode can be low because its atoms are heavy, so these shares needn't show which atom is held most loosely.", "At 600 K its phonons are strongly damped. Heat then also shifts their frequencies, which is left out, and can change the value by a third or more. The widths and the four-phonon share may be too high, and the conductivity too low, since the crystal has stiff bonds, with phonons up to 1668 cm⁻¹, and where such bonds swing, as in a molecular ion, this method can overstate four-phonon scattering. Hydrogen's zero-point motion is large, and its effect on the force constants is left out. In our test, r²SCAN gave LiH 1.5 times its measured conductivity, and NaH 3 times a pressed pellet's.", "A separate calculation of its harmonic spectrum, by frozen waves, found no imaginary mode at its own wavevectors."]}, "run_times": {"this_property": ["Drawing of randomly displaced supercells: 2 s on 4 vCPUs (AMD EPYC).", "r²SCAN single point, 54 runs: from 9 s (112 atoms, 4 k-points) to 47 s (140 atoms, 12 k-points) on 16 vCPUs, summing to 19 min.", "r²SCAN DFPT permittivity and Born charges with their ground state (28 atoms, 54 k-points, further k-points of its own for the field's response): 12 s on 16 vCPUs (AMD EPYC).", "phono3py and FourPhonon, phonon Boltzmann transport with three-phonon scattering and randomly sampled four-phonon processes, after a fit of force constants to given forces (28 atoms, 125 three-phonon q-points): 2.3 min on 16 vCPUs (AMD EPYC).", "Together these used 5.7 vCPU-hours."]}}